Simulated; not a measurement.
{"material": "amorphous SiO₂/largely crystalline HfO₂ with an oxide layer of 75% Sc and 25% Bi", "family": "dipole layers between amorphous silica and largely crystalline hafnia", "design": {"dopant": "Bi", "codopant": "Sc", "share": 75}, "added_cations_1e14_per_cm2": {"Bi": 1.81, "Sc": 5.44}, "method": "Learned potentials made this structure. NEP89 quenched the two films, and PET-MAD relaxed them, and then, with every mass set to 25 u, melted the middle of the stack at 5000 K, held it at 3200 K for 4.5 ps, cooled it to 1400 K in 9 ps and then to 100 K, and relaxed it. r²SCAN at 500 eV (PAW, Γ point, dipole correction) then relaxed it for up to 12 steps, towards 0.12 eV/Å. Atoms tagged 0 stayed where the potentials put them, and those tagged 2 moved as one body. The undoped stacks' and crystalline oxides' values were calculated beforehand in the DFT code, with the same PAW files. A threshold shift is the vacuum step of a blank, which is the same stack with a layer of HfO₂, less this stack's.", "check_against_measurements": "This method missed its check: for six elements, differences between mean shifts were 0.32 V off, where 0.25 was allowed and predicting no change gives 0.44. That supports a large change's direction, and not its size. The other quantities are unchecked. No measured shift was compared for Bi. Measured with Sc alone, in other stacks: −0.05 V for a whole film of its oxide, with fixed charge taken out (Adachi et al., ECS Transactions 11(4), 157, 2007).", "limits": "There is no silicon channel, gate metal or fixed charge, and the layer was put at the interface by hand. The potentials have no explicit long-range electrostatics. PET-MAD's energies favour large dipoles more than r²SCAN's do, so it probably exaggerates differences between layers. The slab's free faces can set its gap. The melt's height is fixed by an assumed volume for each oxide, which the added thickness mostly repeats.", "note": "This is one small glass. Its step scatters from glass to glass by 0.6 to 1.2 V, depending on the layer, so only the mean of many is a prediction. A state's shares are as the DFT code divides it among the atoms, and another division would give other shares.", "zero_of_the_shifts": "The blank only adds HfO₂ to HfO₂, which should shift nothing, yet its vacuum step lies 0.26 ± 0.05 V from that of the stack with no layer, for an unknown cause. So the zero of these shifts is unsure by about that much, and those from the blank were mostly more negative than the measured ones.", "threshold_shift_of_all_cells_V": {"mean": -0.292, "standard_error": 0.066, "cells": 126, "mean_from_the_stack_with_no_layer": -0.022}, "r2SCAN": {"vacuum_step_hafnia_less_silica_eV": -1.277, "slab_gap_eV": 4.138, "highest_filled_state_shares": {"Si": 0.0, "O": 0.93, "Hf": 0.05, "Sc": 0.01, "Bi": 0.0}, "lowest_empty_state_shares": {"Si": 0.01, "O": 0.37, "Hf": 0.25, "Sc": 0.17, "Bi": 0.2}, "threshold_shift_V": 0.029, "largest_force_left_eV_per_angstrom": 0.119, "dopants": {"Bi": {"effective_coordination_number": 3.18, "oxygen_bond_angstrom": 2.136, "share_of_its_oxygens_on_Si": 0.57, "share_of_its_oxygens_on_Hf": 0.29}, "Sc": {"effective_coordination_number": 4.58, "oxygen_bond_angstrom": 2.036, "share_of_its_oxygens_on_Si": 0.48, "share_of_its_oxygens_on_Hf": 0.6}}, "Si_O_Si_bridges": 39, "oxygens_on_one_Si": 18, "O_O_bonds": 0}, "structure_from_the_learned_potentials": {"cell_angstrom": [10.5, 10.5, 29.0], "elements": "Si O O O O O O Si O Si O O Si O Si Si O O O O O O O Si O Si Si Si O Si O O Si O Si O O O Si Si O O O O O O Si Si O O O O O O Si Si O O O O O Si Si O O O O Si O Si O Si Hf O O Hf O O Hf Hf Hf O O Hf O O Hf O O O O O O Hf Hf O O Hf O O O O O O O O Hf O O Hf O O Hf Hf O O Hf O O O O O O Hf O Hf O O O Hf O O O Hf Hf Hf Hf O O O O O Hf Hf O Sc O Sc Sc O Bi O O O O O O Sc O Bi O Sc Sc O", "tags": "11101010101011101001100101010110001111101001011000011100110100110100000121111222111222112121221211121112111222122122121122212111121221212121222211111111111111111111", "positions_angstrom": [[2.998, 4.705, 13.677], [2.427, 0.03, 12.106], [8.814, 6.115, 14.657], [4.388, 4.452, 6.183], [8.752, 7.545, 12.303], [7.135, 4.186, 6.116], [9.543, 5.808, 10.44], [8.097, 5.47, 6.491], [5.228, 1.642, 12.146], [2.338, 1.19, 5.927], [6.439, 1.137, 9.908], [5.652, 2.505, 7.56], [5.672, 6.313, 9.166], [7.11, 6.465, 9.918], [8.718, 7.662, 13.936], [0.326, 8.301, 8.552], [4.178, 5.558, 12.954], [5.387, 7.601, 8.16], [7.51, 8.94, 7.094], [2.105, 8.498, 14.569], [1.898, 5.805, 14.283], [2.685, 3.723, 7.895], [7.8, 0.941, 7.684], [8.476, 3.285, 11.822], [9.202, 10.196, 5.538], [6.546, 0.996, 11.521], [0.176, 9.542, 5.87], [4.518, 6.784, 11.922], [9.549, 5.746, 5.79], [9.598, 2.448, 16.298], [3.398, 3.955, 15.073], [5.148, 8.707, 5.898], [6.307, 1.23, 8.332], [0.181, 9.492, 7.484], [6.207, 8.869, 13.133], [2.409, 3.698, 12.529], [9.652, 8.26, 9.718], [4.574, 6.23, 10.362], [8.196, 5.297, 9.64], [5.132, 10.328, 6.155], [7.912, 4.165, 13.075], [1.743, 5.409, 5.955], [5.978, 4.854, 8.396], [7.914, 3.893, 10.396], [0.517, 6.892, 7.762], [3.289, 1.994, 9.839], [7.916, 4.711, 14.582], [0.481, 6.482, 6.188], [0.49, 7.967, 5.402], [2.345, 2.781, 5.469], [3.814, 0.568, 5.609], [5.906, 7.458, 12.371], [1.731, 8.604, 9.272], [9.66, 9.116, 17.752], [2.765, 4.144, 6.325], [6.256, 7.944, 6.83], [0.871, 2.744, 9.43], [0.995, 7.155, 16.312], [8.501, 5.274, 8.066], [0.735, 7.364, 11.68], [6.557, 0.323, 5.492], [7.849, 10.387, 6.423], [2.251, 7.072, 15.267], [6.736, 9.956, 12.035], [1.267, 0.123, 5.297], [7.891, 1.794, 11.979], [5.297, 0.058, 7.78], [2.272, 2.344, 8.64], [1.971, 1.234, 7.51], [5.749, 4.013, 7.006], [7.004, 6.656, 6.211], [9.773, 7.327, 11.07], [10.029, 2.234, 23.267], [6.616, 6.256, 17.813], [7.111, 4.069, 20.0], [0.322, 5.599, 19.579], [9.923, 0.475, 19.564], [3.631, 3.983, 23.694], [2.188, 7.481, 22.172], [4.779, 5.731, 23.26], [2.38, 2.164, 15.681], [9.607, 2.429, 17.932], [4.69, 0.719, 19.564], [10.027, 5.733, 23.276], [6.029, 5.732, 21.675], [6.071, 0.481, 23.642], [0.464, 2.36, 19.57], [1.897, 7.458, 19.883], [8.879, 7.484, 23.703], [7.181, 9.255, 18.087], [8.882, 0.49, 23.702], [4.984, 9.53, 13.962], [8.88, 3.982, 23.698], [4.778, 9.229, 23.266], [0.496, 9.192, 19.544], [0.778, 9.226, 21.691], [7.238, 0.543, 20.006], [8.466, 0.418, 18.128], [0.521, 3.104, 15.775], [0.822, 3.985, 23.64], [7.179, 7.447, 20.047], [4.676, 7.577, 19.836], [9.889, 3.961, 19.983], [3.306, 9.23, 21.878], [9.83, 7.494, 19.773], [1.43, 5.095, 17.895], [3.25, 7.591, 18.364], [8.558, 2.234, 21.878], [0.822, 0.483, 23.64], [7.444, 7.483, 22.169], [6.837, 1.697, 17.743], [3.63, 7.481, 23.693], [10.029, 9.233, 23.278], [5.73, 5.688, 19.62], [8.557, 9.235, 21.891], [3.303, 5.732, 21.877], [3.108, 10.102, 13.913], [0.785, 2.232, 21.685], [4.077, 5.747, 18.301], [4.003, 1.24, 16.628], [0.777, 5.736, 21.689], [3.309, 2.23, 21.884], [6.072, 3.988, 23.641], [6.049, 2.396, 19.591], [3.631, 0.479, 23.697], [5.789, 9.347, 19.558], [2.049, 2.2, 17.97], [8.63, 3.655, 15.662], [3.301, 1.587, 14.01], [7.445, 0.484, 22.174], [5.036, 3.655, 17.255], [8.556, 5.734, 21.888], [6.07, 7.478, 23.636], [8.294, 7.476, 18.373], [7.442, 3.985, 22.169], [3.142, 0.393, 18.343], [4.777, 2.232, 23.273], [1.928, 0.418, 20.013], [6.031, 2.238, 21.69], [9.448, 5.874, 17.836], [0.821, 7.484, 23.65], [6.032, 9.228, 21.684], [2.193, 3.981, 22.168], [2.194, 0.48, 22.17], [1.623, 0.324, 15.47], [3.129, 3.972, 18.527], [3.616, 6.946, 16.14], [0.431, 9.253, 16.015], [0.126, 5.326, 16.412], [4.621, 3.816, 19.85], [5.798, 2.218, 15.966], [10.083, 3.337, 11.907], [4.354, 9.237, 18.034], [1.813, 9.28, 17.939], [7.299, 8.382, 14.246], [9.129, 0.908, 16.099], [1.897, 3.931, 20.086], [1.988, 8.777, 11.14], [3.456, 7.957, 12.057], [0.99, 4.328, 10.77], [6.421, 4.898, 15.088], [5.204, 5.546, 16.482], [3.348, 1.888, 11.825], [9.836, 8.559, 14.602]]}, "structure_after_r2SCAN": {"cell_angstrom": [10.5, 10.5, 29.0], "elements": "Si O O O O O O Si O Si O O Si O Si Si O O O O O O O Si O Si Si Si O Si O O Si O Si O O O Si Si O O O O O O Si Si O O O O O O Si Si O O O O O Si Si O O O O Si O Si O Si Hf O O Hf O O Hf Hf Hf O O Hf O O Hf O O O O O O Hf Hf O O Hf O O O O O O O O Hf O O Hf O O Hf Hf O O Hf O O O O O O Hf O Hf O O O Hf O O O Hf Hf Hf Hf O O O O O Hf Hf O Sc O Sc Sc O Bi O O O O O O Sc O Bi O Sc Sc O", "tags": "11101010101011101001100101010110001111101001011000011100110100110100000121111222111222112121221211121112111222122122121122212111121221212121222211111111111111111111", "positions_angstrom": [[3.032, 4.895, 13.509], [2.624, 0.136, 12.028], [8.812, 6.202, 14.476], [4.388, 4.452, 6.183], [8.547, 7.615, 12.161], [7.135, 4.186, 6.116], [9.53, 5.868, 10.432], [8.097, 5.47, 6.491], [5.38, 1.844, 12.153], [2.338, 1.19, 5.927], [6.454, 1.152, 9.909], [5.652, 2.505, 7.56], [5.676, 6.304, 9.138], [7.1, 6.459, 9.912], [8.611, 7.748, 13.78], [0.326, 8.301, 8.552], [4.338, 5.644, 12.922], [5.387, 7.601, 8.16], [7.51, 8.94, 7.094], [1.975, 8.753, 14.229], [1.893, 6.007, 13.975], [2.685, 3.723, 7.895], [7.8, 0.941, 7.684], [8.578, 3.338, 11.717], [9.202, 10.196, 5.538], [6.644, 1.104, 11.517], [0.176, 9.542, 5.87], [4.503, 6.823, 11.797], [9.549, 5.746, 5.79], [9.557, 2.591, 15.967], [3.361, 4.208, 14.958], [5.148, 8.707, 5.898], [6.307, 1.23, 8.332], [0.181, 9.492, 7.484], [6.148, 8.968, 13.064], [2.499, 3.897, 12.329], [9.578, 8.29, 9.629], [4.562, 6.168, 10.297], [8.207, 5.32, 9.625], [5.132, 10.328, 6.155], [7.902, 4.296, 12.846], [1.743, 5.409, 5.955], [5.978, 4.854, 8.396], [8.006, 3.86, 10.273], [0.517, 6.892, 7.762], [3.378, 2.002, 9.751], [7.867, 4.83, 14.348], [0.481, 6.482, 6.188], [0.49, 7.967, 5.402], [2.345, 2.781, 5.469], [3.814, 0.568, 5.609], [5.812, 7.682, 12.132], [1.688, 8.607, 9.332], [9.616, 9.301, 17.431], [2.765, 4.144, 6.325], [6.256, 7.944, 6.83], [0.917, 2.744, 9.482], [0.917, 7.368, 15.968], [8.501, 5.274, 8.066], [0.56, 7.553, 11.734], [6.557, 0.323, 5.492], [7.849, 10.387, 6.423], [2.171, 7.32, 14.924], [6.797, 10.092, 12.092], [1.267, 0.123, 5.297], [8.048, 1.833, 11.908], [5.297, 0.058, 7.78], [2.272, 2.344, 8.64], [1.971, 1.234, 7.51], [5.749, 4.013, 7.006], [7.004, 6.656, 6.211], [9.664, 7.419, 11.013], [9.996, 2.454, 22.891], [6.558, 6.473, 17.436], [7.075, 4.29, 19.608], [0.27, 5.798, 19.219], [9.891, 0.666, 19.234], [3.598, 4.202, 23.318], [2.156, 7.701, 21.796], [4.746, 5.95, 22.884], [2.295, 2.431, 15.458], [9.6, 2.586, 17.588], [4.66, 0.946, 19.177], [9.994, 5.953, 22.9], [5.996, 5.952, 21.299], [6.038, 0.7, 23.265], [0.428, 2.558, 19.22], [1.855, 7.667, 19.518], [8.846, 7.704, 23.326], [7.136, 9.45, 17.729], [8.85, 0.71, 23.326], [4.933, 9.624, 13.896], [8.847, 4.201, 23.321], [4.745, 9.448, 22.89], [0.452, 9.377, 19.192], [0.746, 9.446, 21.314], [7.202, 0.76, 19.63], [8.433, 0.595, 17.808], [0.434, 3.322, 15.42], [0.789, 4.204, 23.264], [7.135, 7.646, 19.677], [4.63, 7.797, 19.458], [9.849, 4.156, 19.617], [3.274, 9.45, 21.502], [9.778, 7.693, 19.431], [1.383, 5.285, 17.533], [3.208, 7.808, 18.0], [8.525, 2.454, 21.502], [0.79, 0.703, 23.264], [7.411, 7.703, 21.793], [6.841, 1.877, 17.369], [3.598, 7.701, 23.317], [9.997, 9.452, 22.902], [5.692, 5.899, 19.254], [8.524, 9.455, 21.515], [3.27, 5.951, 21.501], [3.127, 10.375, 13.897], [0.752, 2.452, 21.309], [4.027, 5.958, 17.934], [3.98, 1.414, 16.281], [0.744, 5.956, 21.313], [3.276, 2.45, 21.508], [6.039, 4.208, 23.265], [5.997, 2.642, 19.187], [3.598, 0.699, 23.321], [5.746, 9.57, 19.184], [2.037, 2.43, 17.622], [8.495, 3.719, 15.391], [3.276, 1.871, 13.817], [7.412, 0.704, 21.798], [5.079, 3.823, 17.041], [8.523, 5.954, 21.512], [6.038, 7.698, 23.26], [8.246, 7.669, 18.016], [7.409, 4.204, 21.793], [3.108, 0.585, 17.982], [4.745, 2.451, 22.897], [1.895, 0.64, 19.64], [5.999, 2.458, 21.314], [9.401, 6.064, 17.497], [0.788, 7.703, 23.274], [5.999, 9.447, 21.308], [2.16, 4.201, 21.792], [2.161, 0.7, 21.794], [1.582, 0.572, 15.28], [3.102, 4.196, 18.202], [3.542, 7.215, 15.795], [0.334, 9.491, 15.71], [0.077, 5.53, 16.07], [4.572, 4.06, 19.545], [5.766, 2.436, 15.634], [10.173, 3.462, 11.875], [4.317, 9.451, 17.664], [1.768, 9.473, 17.582], [7.152, 8.331, 14.19], [9.169, 1.03, 15.759], [1.846, 4.151, 19.722], [1.912, 8.879, 11.202], [3.285, 7.806, 11.93], [1.026, 4.452, 10.668], [6.369, 5.038, 14.815], [5.121, 5.744, 16.15], [3.492, 2.024, 11.713], [9.694, 8.733, 14.356]]}, "run_times": ["melt and quench of 2 cells with the learned potential PET-MAD, 64 runs (164 atoms): 3,296 to 5,388 s each on 4 vCPUs (AMD EPYC).", "r²SCAN relaxation, 126 runs (164 atoms): 92 to 1,962 s each on 16 vCPUs (AMD EPYC, Intel Xeon).", "HSE06 single point, 4 runs (164 atoms): 405 to 858 s each on 16 vCPUs (AMD EPYC, Intel Xeon)."]}